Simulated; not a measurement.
{"title": "On fluorinated α-Al₂O₃(0001), with 10.2 F per nm², one Al atom takes 2 dmae in exchange for the surface's halide", "sort": "ligand exchange", "process": "A model of a step in thermal atomic layer etching. Materials and reagents are varied systematically, so this pair needn't be a known or workable etch.", "surface": "fluorinated α-Al₂O₃(0001), with 10.2 F per nm². The reacting atom is one of the top Al atoms, chosen for its bonds to F. As prepared it has 2 O and 2 F as neighbours, of which 1 F is terminal. But the starting surface here is a rebuilt form that a search found, 0.97 eV below the prepared one in r²SCAN+rVV10, in which the Al atom has moved 5.5 Å and has 3 F and 3 O as neighbours.", "notation": "Each energy is that of its equation's right side less the left, so it's negative where energy is released. What isn't in square brackets is a gas. dmae is 2-dimethylaminoethoxide.", "series": [{"series": "On fluorides and fluorinated surfaces, a metal atom takes 2 dmae in exchange for the surface's halide", "what_changes": "the surface", "here": "fluorinated α-Al₂O₃(0001), with 10.2 F per nm²"}, {"series": "On fluorinated α-Al₂O₃(0001), with 10.2 F per nm², one Al atom takes 2 of an anionic ligand in exchange for the surface's halide", "what_changes": "the ligand", "here": "dmae"}, {"series": "On fluorinated α-Al₂O₃(0001), with 10.2 F per nm², one Al atom takes one dmae after another", "what_changes": "their number", "here": 2}], "method": {"slab": "The slab was cut from the bulk crystal, with 4 Al–O₃–Al layers, of which the lowest is held. Some of the top layer's O were each exchanged for two F, at places that were sought with the learned potential PET-MAD and ranked in r²SCAN+rVV10. Its back has the same ending, which is held too. For this record DFT relaxed all but the 42 held atoms of the slab's 154 (Al₅₆O₇₀F₂₈), in a periodic cell of 12.58 by 12.58 Å at 120° (1.37 nm²) that is 30 Å high.", "dft": "Plane-wave PAW DFT in our DFT code, with a cutoff of 570 eV (around which the plane waves fade out), the Γ point alone, Gaussian smearing of 0.02 eV and a dipole correction. Each gas is one molecule in a box, at the same cutoff. Structures were converged on r²SCAN+rVV10's own forces, to 0.03 eV/Å unless a doubt says otherwise, by our optimiser, in which a learned potential only chooses the next point. Each energy is then a single point with a search for lower electronic states, magnetic ones included. The values in HSE06-D3(BJ), rev-vdW-DF2, RPBE and ωB97M-V are such single points on r²SCAN+rVV10's structures, and not those methods' own minima or saddles. RPBE has no dispersion term, so can put a state that dispersion binds, as it does a large adsorbed molecule, far too high.", "search": "Each changed surface was searched with the potential PET-MAD-S 1.6, learned from r²SCAN without spin, with D3(BJ) added, in 432 to 720 relaxations from random starts, short hot dynamics, ligands placed anew and hops of anions. Only forms in which every ligand is whole and bonded to the reacting atom, and no other metal atom has moved by over 1.6 Å, were counted. Those counts include a deeper search, from new starts and with more moves of anions, for the starting surface, the surface with 1 dmae on its Al atom and 1 F fewer, the surface with 2 dmae on its Al atom and 2 F fewer and the surface without its Al atom and 3 F. The prepared surface stays the start unless DFT puts another form over 0.1 eV lower. A further search began from a form of the state before that DFT had relaxed. The vacancy was also searched without the limit on moves, which found nothing over 0.1 eV below the given form. More starts were then made from these states' forms and their relatives' (with other ligands, or more or fewer, on this slab or a like one), and most were first relaxed and ranked with a second learned potential. Such a start led DFT to the given form of [the starting surface], [the surface with 2 dmae on its Al atom and 2 F fewer] and [the surface without its Al atom and 3 F]. This record's counts and times leave out that ranking, and the starts that weren't kept. Molecules' shapes and spins were searched with the learned potential OrbMol-v2. DFT relaxed the lowest one or few of each, and its own lowest is given. A lower form may exist."}, "known_errors": ["This sort missed our check against the temperatures at which chlorosilanes and TiCl₄ begin to etch fluoride powders, which tests only an order. Over 17 cases, the energy of an atom's whole removal from one flat face in r²SCAN+rVV10 put 28 of 38 like pairs (74%) in the measured order, where the mark was 75% and chance gives 50%. Those cases rest on seven slabs, and no other ligand or sort of surface was tested.", "A search with twice the effort and another seed led DFT to a form of one of the changed surfaces over 0.1 eV lower in 11 of 46 repeated cases (by up to 1.33 eV). Those repeats were made without any deeper search. On halides, slabs with 1.5 to 2.1 times the atoms changed 12 cases' energies by 0.076 eV on average (2.1% of their mean size), and by at most 0.22. VASP, on the same structures and where it found the same total moments, changed 26 cases' energies by 0.035 eV on average (1.3% of their mean size), and by at most 0.18. A finer k-mesh changed 24 cases' energies by 0.007 eV on average (0.2% of their mean size), and by at most 0.08.", "With two or more ligands on the atom, one search alone can miss a far lower form. ", "Molecules and crystals passed our check of the changes between like cases, against measured or tabulated enthalpies, which include the vibrations that these energies lack. r²SCAN+rVV10's mean errors, with their shares of the enthalpies' mean size, were 0.17 eV (5%) for 19 sublimations of halides, 0.10 eV (9%) for 13 gaseous dimers and adducts, 0.31 eV (33%) for 9 gas reactions that each exchange two to four F for Cl (half of it from InF₃ alone) and 0.33 eV (35%) for 4 reactions that form gaseous acetylacetonates. In the first two groups its values mostly lie above the enthalpies. On r²SCAN+rVV10's structures the four shares were 4, 8, 50 and 52% in HSE06-D3(BJ); 11, 10, 39 and 46% in rev-vdW-DF2; 43, 42, 41 and 53% in RPBE; 4, 5, 35 and 24% in ωB97M-V.", "Energies are electronic ones, extrapolated to no smearing, with no zero-point, thermal or entropy terms and no spin–orbit coupling. They hold for this slab and coverage, and the slab's size wasn't varied for this case.", "These are differences between minima. No barrier was calculated, nor any decomposition of the ligands, and each gas is the one written molecule, though some would condense or form larger ones."], "values": [{"quantity": "energy to take up the last ligand from its acid", "definition": "[the surface with 1 dmae on its Al atom and 1 F fewer] + Hdmae → [the surface with 2 dmae on its Al atom and 2 F fewer] + HF", "eV": {"r²SCAN+rVV10": -0.68, "HSE06-D3(BJ)": -0.72, "rev-vdW-DF2": -0.49, "RPBE": 1.01, "ωB97M-V": -0.85}, "agreement": "The 4 methods with dispersion agree on the sign, and span 0.36 eV, or 53% of r²SCAN+rVV10's value. RPBE, without dispersion, has the opposite sign to r²SCAN+rVV10."}, {"quantity": "energy for the atom to leave with its ligands", "definition": "[the surface with 2 dmae on its Al atom and 2 F fewer] → [the surface without its Al atom and 3 F] + AlF(dmae)₂", "eV": {"r²SCAN+rVV10": 6.09, "HSE06-D3(BJ)": 6.16, "rev-vdW-DF2": 5.45, "RPBE": 2.75, "ωB97M-V": 6.2}, "agreement": "The 4 methods with dispersion agree on the sign, and span 0.75 eV, or 12% of r²SCAN+rVV10's value. RPBE, without dispersion, has the same sign as r²SCAN+rVV10."}, {"quantity": "energy for the atom to leave as its plain halide", "definition": "[the starting surface] → [the surface without its Al atom and 3 F] + AlF₃", "eV": {"r²SCAN+rVV10": 4.46, "HSE06-D3(BJ)": 4.29, "rev-vdW-DF2": 3.89, "RPBE": 2.86, "ωB97M-V": 4.3}, "agreement": "The 4 methods with dispersion agree on the sign, and span 0.57 eV, or 13% of r²SCAN+rVV10's value. RPBE, without dispersion, has the same sign as r²SCAN+rVV10."}, {"quantity": "energy of the whole removal from this site", "definition": "[the starting surface] + 2 Hdmae → [the surface without its Al atom and 3 F] + AlF(dmae)₂ + 2 HF", "eV": {"r²SCAN+rVV10": 3.37, "HSE06-D3(BJ)": 3.3, "rev-vdW-DF2": 3.02, "RPBE": 2.7, "ωB97M-V": 3.21}, "agreement": "The 4 methods with dispersion agree on the sign, and span 0.35 eV, or 10% of r²SCAN+rVV10's value. RPBE, without dispersion, has the same sign as r²SCAN+rVV10."}], "states": {"about": "All of these are r²SCAN+rVV10's, unless a key names another method. An atom's number is its place in the cell, and a bonded neighbour is any atom within about 1.3 times the sum of the covalent radii. A slab's gap and edges are those of the whole thin slab at its k-points, surface states and underside included, so they aren't the material's own. Where a molecule has no bound empty level, its LUMO is a state of its box. The dipole is the whole cell's, and is positive where its positive end is on top. Numbers differ from state to state. Positions are those of the reacting atom, its ligands and their bonded neighbours, or of the atoms around a vacancy, with the vacuum along +z.", "each": [{"state": "the starting surface", "formula": "Al₅₆O₇₀F₂₈", "other_starts_relaxed_by_dft_lie_higher_by_eV": [0.2, 0.27, 0.4, 0.97], "bonded_neighbours_Å": {"Al144": "F136 1.73, F149 1.85, F150 1.91, O127 1.89, O125 1.92, O121 1.93"}, "bonds_that_tie_it_to_the_surface_Å": {"Al144": [1.73, 1.85, 1.89, 1.91, 1.92, 1.93]}, "bader_charges_e": {"Al144": 2.62}, "gap_eV": {"r²SCAN+rVV10": 5.84, "HSE06-D3(BJ)": 6.89}, "band_edges_from_the_vacuum_eV": {"r²SCAN+rVV10": {"highest_filled": -8.89, "lowest_empty": -3.05}, "HSE06-D3(BJ)": {"highest_filled": -9.8, "lowest_empty": -2.9}}, "dipole_e_Å": 0.89, "positions_Å": "O121 10.51 3.51 14.92; O125 9.64 1.13 14.73; O127 12.09 1.51 14.76; F136 9.49 2.67 16.96; Al144 10.77 1.96 16.04; F149 10.54 0.27 16.77; F150 12.40 2.51 16.88"}, {"state": "the surface with 1 dmae on its Al atom and 1 F fewer", "formula": "Al₅₆C₄H₁₀NO₇₁F₂₇", "other_starts_relaxed_by_dft_lie_higher_by_eV": [0.1, 0.47, 0.85, 0.94, 2.11, 2.18, 2.22, 2.22], "bonded_neighbours_Å": {"Al144": "F136 1.75, F151 1.96, O154 1.83, O127 1.86, O125 1.94, O121 1.95"}, "bonds_that_tie_it_to_the_surface_Å": {"Al144": [1.75, 1.86, 1.94, 1.95, 1.96]}, "ligands'_bonds_to_metal_atoms_Å": ["dmae: O154–Al144 1.83, O154–Al145 1.91, N157–Al145 2.04"], "rise_from_its_starting_place_Å": 0.0, "bader_charges_e": {"Al144": 2.61, "O154": -1.44, "N157": -1.21, "sum over the ligands": -0.78}, "gap_eV": {"r²SCAN+rVV10": 6.28, "HSE06-D3(BJ)": 7.32}, "dipole_e_Å": 2.06}, {"state": "the surface with 2 dmae on its Al atom and 2 F fewer", "formula": "Al₅₆C₈H₂₀N₂O₇₂F₂₆", "other_starts_relaxed_by_dft_lie_higher_by_eV": [0.16, 0.22, 0.28, 0.32, 3.13, 3.16, 3.22, 3.41], "bonded_neighbours_Å": {"Al144": "F136 1.78, O153 1.80, O169 1.84, O121 1.90, O127 1.91, O125 1.93"}, "bonds_that_tie_it_to_the_surface_Å": {"Al144": [1.78, 1.9, 1.91, 1.93]}, "ligands'_bonds_to_metal_atoms_Å": ["dmae: O153–Al143 1.94, O153–Al144 1.80, N156–Al143 2.15", "dmae: O169–Al144 1.84, O169–Al145 1.88, N172–Al145 2.07"], "rise_from_its_starting_place_Å": -0.01, "bader_charges_e": {"Al144": 2.61, "O153": -1.44, "N156": -1.18, "O169": -1.45, "N172": -1.2, "sum over the ligands": -1.63}, "gap_eV": {"r²SCAN+rVV10": 6.2, "HSE06-D3(BJ)": 6.91}, "band_edges_from_the_vacuum_eV": {"r²SCAN+rVV10": {"highest_filled": -6.59, "lowest_empty": -0.39}, "HSE06-D3(BJ)": {"highest_filled": -7.43, "lowest_empty": -0.52}}, "dipole_e_Å": 2.73, "positions_Å": "O121 10.44 3.54 14.84; O125 9.66 1.10 14.79; O127 12.15 1.58 14.83; F136 9.40 2.79 16.93; Al143 9.93 -0.64 15.58; Al144 10.76 2.09 16.03; Al145 13.55 2.47 15.65; O153 10.69 0.53 16.93; C154 10.43 0.39 18.31; C155 9.44 -0.74 18.42; N156 9.80 -1.76 17.41; C157 11.14 -2.31 17.72; C158 8.78 -2.81 17.51; H159 10.02 1.31 18.72; H160 11.36 0.15 18.84; H161 8.43 -0.38 18.19; H162 9.43 -1.18 19.42; H163 11.91 -1.55 17.60; H164 11.37 -3.12 17.04; H165 11.15 -2.70 18.74; H166 8.82 -3.28 18.50; H167 7.80 -2.36 17.38; H168 8.93 -3.58 16.77; O169 12.18 2.91 16.86; C170 12.47 3.34 18.17; C171 13.99 3.41 18.27; N172 14.56 2.32 17.44; C173 14.21 0.98 17.98; C174 16.03 2.43 17.43; H175 12.02 4.32 18.36; H176 12.06 2.63 18.89; H177 14.36 4.35 17.87; H178 14.33 3.32 19.31; H179 13.13 0.81 17.90; H180 14.71 0.22 17.39; H181 14.52 0.90 19.02; H182 16.41 2.24 18.44; H183 16.33 3.43 17.13; H184 16.44 1.69 16.74"}, {"state": "Hdmae", "formula": "C₄H₁₁NO", "bonded_neighbours_Å": {"H1": "O2 0.97"}, "bader_charges_e": {"H1": 0.57, "O2": -1.14, "N5": -1.05}}, {"state": "HF", "formula": "HF", "bonded_neighbours_Å": {"H1": "F2 0.92"}, "bader_charges_e": {"H1": 0.72, "F2": -0.72}}, {"state": "the surface without its Al atom and 3 F", "formula": "Al₅₅O₇₀F₂₅", "other_starts_relaxed_by_dft_lie_higher_by_eV": [0.55, 0.56, 0.66, 0.76, 0.76, 0.93], "bonded_neighbours_Å": {"O125": "Al143 1.69, Al119 1.81, Al106 1.92", "O127": "Al144 1.74, Al113 1.78, Al106 1.87", "O121": "Al141 1.74, Al117 1.78, Al106 1.86", "Al141": "F147 1.64, F134 1.88, O133 1.74, O121 1.74", "Al143": "O125 1.69, O120 1.70, O129 1.71", "F148": "Al144 1.64", "Al119": "O133 1.77, O125 1.81, O88 1.90, O101 1.94, O98 2.00, F136 1.81", "F136": "Al119 1.81, Al110 1.83"}, "gap_eV": {"r²SCAN+rVV10": 5.66, "HSE06-D3(BJ)": 6.65}, "dipole_e_Å": 0.97, "positions_Å": "Al119 8.04 1.61 13.92; O121 10.47 3.60 14.77; O125 9.54 1.13 14.81; O127 12.18 1.55 14.78; F136 6.96 0.37 14.67; Al141 8.96 3.99 15.53; Al143 9.84 -0.53 15.00; F148 13.44 2.67 17.14"}, {"state": "AlF(dmae)₂", "formula": "AlC₈H₂₀N₂O₂F", "bonded_neighbours_Å": {"Al1": "F2 1.70, O19 1.76, O3 1.76, N6 2.09, N22 2.09"}, "bader_charges_e": {"Al1": 2.57, "F2": -0.9, "O3": -1.38, "N6": -1.16, "O19": -1.38, "N22": -1.16}, "homo_lumo_gap_eV": {"r²SCAN+rVV10": 5.45, "HSE06-D3(BJ)": 5.98}, "positions_Å": "Al1 8.66 9.01 9.97; F2 10.30 9.07 9.57; O3 8.09 7.49 10.65; C4 8.35 7.24 12.00; C5 9.34 8.27 12.53; N6 8.98 9.58 11.95; C7 7.75 10.10 12.57; C8 10.07 10.56 12.12; H9 8.77 6.23 12.14; H10 7.42 7.27 12.59; H11 10.34 8.03 12.16; H12 9.37 8.31 13.63; H13 6.93 9.41 12.40; H14 7.50 11.05 12.09; H15 7.89 10.24 13.65; H16 10.25 10.76 13.18; H17 10.97 10.17 11.65; H18 9.78 11.49 11.62; O19 7.75 10.49 9.66; C20 7.34 10.74 8.35; C21 8.04 9.76 7.40; N22 8.06 8.44 8.06; C23 6.71 7.84 8.08; C24 9.00 7.52 7.40; H25 7.59 11.77 8.04; H26 6.25 10.65 8.26; H27 9.08 10.06 7.27; H28 7.55 9.71 6.42; H29 6.03 8.49 8.62; H30 6.77 6.89 8.61; H31 6.34 7.69 7.06; H32 8.68 7.32 6.37; H33 9.99 7.97 7.40; H34 9.03 6.59 7.96"}, {"state": "AlF₃", "formula": "AlF₃", "bonded_neighbours_Å": {"Al1": "F4 1.63, F3 1.63, F2 1.63"}, "bader_charges_e": {"Al1": 2.6, "F4": -0.87}}]}, "run_times": ["r²SCAN+rVV10 relaxation in our DFT code, with the learned potential PET-MAD choosing the steps, 38 runs (150 to 184 atoms): 53 to 509 s each on 16 vCPUs (AMD EPYC, AMD EPYC 9755, Intel Xeon, Intel Xeon 6975P-C).", "r²SCAN+rVV10 single point in our DFT code, with a search for lower electronic states, 37 runs (150 to 184 atoms): 54 to 260 s each on 16 vCPUs (AMD EPYC, AMD EPYC 9755, Intel Xeon, Intel Xeon 6975P-C).", "search for low forms with the learned potential PET-MAD and D3(BJ), 12 runs (150 to 184 atoms): 1,231 to 8,905 s each on 16 vCPUs (AMD EPYC, Intel Xeon).", "search for low forms with the learned potential PET-MAD and D3(BJ), 2 runs (154 atoms): 2,964 to 3,187 s each on 32 vCPUs (AMD EPYC, Intel Xeon).", "rev-vdW-DF2 single point in our DFT code, with a search for lower electronic states, 5 runs (150 to 184 atoms): 95 to 166 s each on 16 vCPUs (AMD EPYC 9755, Intel Xeon).", "RPBE single point in our DFT code, with a search for lower electronic states, 5 runs (150 to 184 atoms): 62 to 89 s each on 16 vCPUs (AMD EPYC 9755, Intel Xeon).", "HSE06-D3(BJ) single point in our DFT code, with a search for lower electronic states, 5 runs (150 to 184 atoms): 13 to 21 s each on one H100.", "ωB97M-V single point in our DFT code, with a search for lower electronic states, 5 runs (150 to 184 atoms): 32 to 36 s each on one H100.", "search for a molecule's low forms with the learned potential OrbMol-v2, 4 runs (2 to 34 atoms): 16 to 95 s each on 8 vCPUs (AMD EPYC, Intel Xeon).", "r²SCAN+rVV10 relaxation of a molecule in our DFT code, with the learned potential OrbMol-v2 choosing the steps, 4 runs (2 to 34 atoms): 12 to 84 s each on 16 vCPUs (AMD EPYC).", "r²SCAN+rVV10 single point of a molecule in our DFT code, with a search for lower electronic states, 3 runs (2 to 17 atoms): 29 to 51 s each on 8 vCPUs (AMD EPYC).", "rev-vdW-DF2 single point of a molecule in our DFT code, with a search for lower electronic states, 3 runs (2 to 17 atoms): 18 to 31 s each on 8 vCPUs (AMD EPYC).", "RPBE single point of a molecule in our DFT code, with a search for lower electronic states, 3 runs (2 to 17 atoms): 9 to 18 s each on 8 vCPUs (AMD EPYC).", "HSE06-D3(BJ) single point of a molecule in our DFT code, with a search for lower electronic states (17 atoms): 17 s on one H200.", "ωB97M-V single point of a molecule in our DFT code, with a search for lower electronic states (17 atoms): 19 s on one H200.", "HSE06-D3(BJ) single point of a molecule in our DFT code, with a search for lower electronic states, 2 runs (2 to 4 atoms): 19 to 20 s each on 8 vCPUs (AMD EPYC).", "ωB97M-V single point of a molecule in our DFT code, with a search for lower electronic states, 2 runs (2 to 4 atoms): 63 to 66 s each on 8 vCPUs (AMD EPYC).", "r²SCAN+rVV10 single point of a molecule in our DFT code, with a search for lower electronic states (34 atoms): 84 s on 16 vCPUs (AMD EPYC).", "rev-vdW-DF2 single point of a molecule in our DFT code, with a search for lower electronic states (34 atoms): 72 s on 16 vCPUs (AMD EPYC).", "RPBE single point of a molecule in our DFT code, with a search for lower electronic states (34 atoms): 18 s on 16 vCPUs (AMD EPYC).", "HSE06-D3(BJ) single point of a molecule in our DFT code, with a search for lower electronic states (34 atoms): 14 s on one H100.", "ωB97M-V single point of a molecule in our DFT code, with a search for lower electronic states (34 atoms): 21 s on one H100."]}